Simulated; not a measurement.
{"title": "CH₃* + H* → CH₄(g), at facing atoms of two dimer rows (Ge–CH₃ and Ge–H) on Si(001)-2×1", "sort": "recombinative desorption", "process": "epitaxy on Si from the vapour, or its doping, pretreatment or contamination", "equation": "CH₃* + H* → CH₄(g)", "surface": "Si(001)-2×1: rows of dimers, eight to a cell. It is clean but for the reacting site. The site is facing atoms of two dimer rows (Ge and Ge), of which the first bears CH₃ and the second H. In the equation, * marks a group on the surface.", "series": [{"series": "recombinative desorption, as the reaction changes (crystal: Si; face: (001)-2×1; cover of the other sites: none; site: facing atoms of two dimer rows; site's atoms: Ge and Ge)", "what_changes": "the reaction", "here": "CH₃* + H* → CH₄(g), at facing atoms of two dimer rows (Ge–CH₃ and Ge–H)"}, {"series": "recombinative desorption, as the site changes (reaction: CH₃* + H* → CH₄(g); crystal: Si; face: (001)-2×1; cover of the other sites: none; site's atoms: Ge and Ge)", "what_changes": "the site", "here": "at facing atoms of two dimer rows (Ge–CH₃ and Ge–H)"}, {"series": "recombinative desorption, as the site's atoms change (reaction: CH₃* + H* → CH₄(g); crystal: Si; face: (001)-2×1; cover of the other sites: none; site: facing atoms of two dimer rows)", "what_changes": "the site's atoms", "here": "at facing atoms of two dimer rows (Ge–CH₃ and Ge–H)"}, {"series": "recombinative desorption, as the cover of the other sites changes (reaction: CH₃* + H* → CH₄(g); crystal: Si; face: (001)-2×1; at facing atoms of two dimer rows (Ge–CH₃ and Ge–H))", "what_changes": "the cover of the other sites", "here": "none"}], "method": {"slab": "The slab has 7 atomic layers, and was built at the bulk's r²SCAN+rVV10 lattice constants. Its lowest two layers are held, as is the underside's ending of H. The top's reconstruction and cover were chosen, and weren't tested against others. For this record DFT relaxed all but the 64 held atoms of the slab's 149 (Ge₂Si₁₁₀CH₃₆), in a periodic cell of 15.37 by 15.37 Å at 90° (2.36 nm²) that is 25 Å high.", "dft": "Plane-wave PAW DFT in our DFT code, with a cutoff of 510 eV (around which the plane waves fade out), the single k-point (0.25, 0.25), Gaussian smearing of 0.02 eV and a dipole correction. Each gas is one molecule in a box, at the same cutoff. Structures were converged on r²SCAN+rVV10's own forces, to 0.03 eV/Å unless a doubt says otherwise, by our optimiser, in which a learned potential only chooses the next point. Each energy is then a single point with a search for lower electronic states, magnetic ones included. The values in HSE06-D3(BJ), rev-vdW-DF2 and RPBE are such single points on r²SCAN+rVV10's structures, and not those methods' own minima or saddles. RPBE has no dispersion term, so can put a state that dispersion binds, as it does a large adsorbed molecule, far too high.", "search": "Paths were searched with the potential PET-MAD (PET-MAD-S 1.6, learned from r²SCAN without spin), with D3(BJ) added. From 1 choice of reacting atoms it relaxed 97 poses with the bonds half made, tried to climb from 3 of them to saddles, and drove the bonds from 10 other starts, and found 13 paths, repeats included. 4 of the lowest paths were then tried in DFT. The record gives one that runs downhill from the gas if there is one, and otherwise the lowest, preferring those without side reactions. Each saddle has a negative curvature in DFT, and was followed down on both sides. A lower path, or another reaction altogether, may exist.", "zero_point_terms": "They are harmonic, from the vibrations of 13 atoms at and around the reacting bonds, with all the others held. Each is for r²SCAN+rVV10's own states, and needn't suit a method whose value is between others."}, "known_errors": ["This sort of step missed our check against measurements. Against 6 measured barriers to the desorption of H₂ from Si, Ge and diamond, and of HCl and HBr from Ge, with zero-point terms added and the lowest of our mechanisms for each, r²SCAN+rVV10 was off by 0.33 eV on average (15% of their mean size), and too high in 4. On the same structures the error was 0.34 eV (15%) in HSE06-D3(BJ), 0.43 eV (19%) in rev-vdW-DF2, 0.49 eV (21%) in RPBE. Of 8 differences over 0.3 eV between those cases, r²SCAN+rVV10 had the right sign in 8, and was off by 0.63 eV (39%) on average. Most of the references rest on desorption peaks with an assumed prefactor, and are uncertain by about 15%. The largest misses, on diamond, are each for one mechanism. ", "In 94 random steps of this kind, a second search with two to four times the tries found a path more than 0.1 eV lower, or one with no barrier, in 6, where barriers averaged 1.0 eV. Six slower ones hadn't ended, and neither search can find a mechanism that wasn't among its routes.", "On our structures, mostly of non-metals, VASP's single points repeated 133 of r²SCAN+rVV10's barriers to 0.008 eV on average (1% of their mean size), and 159 reaction energies to 0.012 eV (1%). A finer k-mesh moved such values by under 0.01 eV on average (under 1%), and by 0.17 eV at most.", "Energies are electronic ones, extrapolated to no smearing, with no zero-point, thermal or entropy terms and no spin–orbit coupling. They hold for this slab and coverage, and the slab's size wasn't varied for this case."], "doubts": ["Some of these results are doubtful; see the notes after them."], "reacting_bonds": {"site_and_mechanism": "the two groups join and leave", "bonds_to_form": ["C146–H145"], "bonds_to_break": ["Ge11–C146", "Ge10–H145"]}, "outcome": "One saddle was found on the path.", "values": [{"quantity": "barrier", "definition": "The energy of the saddle less that of the surface before the step.", "eV": {"r²SCAN+rVV10": 2.21, "HSE06-D3(BJ)": 2.37, "rev-vdW-DF2": 1.97, "RPBE": 2.16}, "agreement": "The slab's 3 methods with dispersion span 0.40 eV, or 18% of r²SCAN+rVV10's value.", "zero_point_term_to_add_eV": {"r²SCAN+rVV10": -0.08}}, {"quantity": "reverse barrier", "definition": "The energy of the saddle less that of the path's end.", "eV": {"r²SCAN+rVV10": 1.07, "HSE06-D3(BJ)": 1.23, "rev-vdW-DF2": 0.99, "RPBE": 1.25}, "agreement": "The slab's 3 methods with dispersion span 0.24 eV, or 22% of r²SCAN+rVV10's value.", "zero_point_term_to_add_eV": {"r²SCAN+rVV10": -0.1}}, {"quantity": "reaction energy", "definition": "The energy of the products apart less that of the surface before the step. It's negative where the step releases energy. The surface after is the lowest of 3 relaxed forms.", "eV": {"r²SCAN+rVV10": 0.81, "HSE06-D3(BJ)": 0.73, "rev-vdW-DF2": 0.3, "RPBE": -0.05}, "agreement": "The slab's 3 methods with dispersion agree on the sign, and span 0.51 eV, or 63% of r²SCAN+rVV10's value. RPBE, without dispersion, has the opposite sign to r²SCAN+rVV10.", "zero_point_term_to_add_eV": {"r²SCAN+rVV10": 0.01}}, {"quantity": "reaction energy before anything leaves", "definition": "The energy of the path's end less that of the surface before the step.", "eV": {"r²SCAN+rVV10": 1.14, "HSE06-D3(BJ)": 1.15}, "zero_point_term_to_add_eV": {"r²SCAN+rVV10": 0.02}}, {"quantity": "desorption energy of what leaves", "definition": "The energy of the products apart less that of the path's end. It includes the surface's relaxation afterwards, and no barrier to it was searched for.", "eV": {"r²SCAN+rVV10": -0.33, "HSE06-D3(BJ)": -0.42}, "zero_point_term_to_add_eV": {"r²SCAN+rVV10": -0.01}}], "rate_constants": {"about": "log₁₀ of rates in s⁻¹ over one saddle at one site, by harmonic transition-state theory. Each takes its method's energies, and r²SCAN+rVV10's quantum vibrations of the atoms that the zero-point terms cover, with those under 50 cm⁻¹ raised to that. The spread is that of the methods with dispersion. It isn't the whole error, since tunnelling, other paths, anharmonic motion and the other atoms' entropy are left out. None is given where a barrier is too low for the theory, or from a molecule that the method binds by under 3kT. They haven't been checked against measurements, and aren't rates of growth or etching.", "tables": [{"of": "From the surface before the step over the saddle.", "rates": [{"celsius": 400, "log10_per_second": {"r²SCAN+rVV10": -3.0, "HSE06-D3(BJ)": -4.3, "rev-vdW-DF2": -1.2, "RPBE": -2.7}, "spread_in_decades": 3.1}, {"celsius": 600, "log10_per_second": {"r²SCAN+rVV10": 0.7, "HSE06-D3(BJ)": -0.2, "rev-vdW-DF2": 2.1, "RPBE": 1.0}, "spread_in_decades": 2.3}, {"celsius": 800, "log10_per_second": {"r²SCAN+rVV10": 3.0, "HSE06-D3(BJ)": 2.3, "rev-vdW-DF2": 4.2, "RPBE": 3.3}, "spread_in_decades": 1.9}, {"celsius": 1000, "log10_per_second": {"r²SCAN+rVV10": 4.7, "HSE06-D3(BJ)": 4.0, "rev-vdW-DF2": 5.6, "RPBE": 4.9}, "spread_in_decades": 1.6}]}]}, "notes": ["HSE06-D3(BJ)'s values are less sure, since the program warned of the surface before the step, the saddle, the path's end and the surface after the step (dispersion reference change)."], "states": {"about": "All of these are r²SCAN+rVV10's, unless a key names another method. An atom's number is its place in the cell, and a bonded neighbour is any atom within about 1.3 times the sum of the covalent radii, which at a saddle can be a mere contact. Energies count from the surface before the step, with any arriving gas far away. An imaginary wavenumber is from DFT's curvature along a direction that the optimiser's model gave, so its size is a lower limit. Stiff vibrations are the harmonic ones above 1300 cm⁻¹, of the atoms around the reacting bonds alone. Bader's charges are left out where their basins were doubtful, and on a slab with covalent bonds between like atoms, where their signs can mislead. Löwdin's are on another scale, and are too positive by the electrons that their orbitals miss, as their mean shows. Atoms' moments are Hirshfeld's. A slab's gap and edges are those of the whole thin slab at its k-points, surface states and underside included, so they aren't the material's own. Those points omit Γ, so they can overstate even the slab's gap, and serve only to compare states. Where a molecule has no bound empty level, its LUMO is a state of its box. The dipole is the whole cell's, and is positive where its positive end is on top.", "in_order": [{"state": "the surface before the step", "is": "a minimum", "energy_eV": 0.0, "lengths_Å": {"C146–H145": 3.99, "Ge11–C146": 1.96, "Ge10–H145": 1.53}, "stiff_vibrations_per_cm": [1446, 1446, 2069, 3031, 3127, 3138], "bonded_neighbours_Å": {"Ge10": "H145 1.53, Si26 2.40, Si22 2.40, Si9 2.43", "Ge11": "C146 1.96, Si27 2.40, Si23 2.40, Si12 2.45", "H145": "Ge10 1.53", "C146": "H148 1.09, H149 1.09, H147 1.09, Ge11 1.96"}, "loewdin_charges_e": {"Ge10": 0.06, "Ge11": 0.24, "H145": -0.01, "mean of all atoms": 0.04}, "moments_muB": {"cell": 0.0, "Si9": 0.58, "Si12": -0.57}, "gap_eV": {"r²SCAN+rVV10": 0.62}, "band_edges_from_the_vacuum_eV": {"r²SCAN+rVV10": {"highest_filled": -5.11, "lowest_empty": -4.49}, "HSE06-D3(BJ)": {"highest_filled": -5.26, "lowest_empty": -4.3}}, "dipole_e_Å": -0.1}, {"state": "the path's start", "is": "a minimum", "energy_eV": 0.0, "lengths_Å": {"C146–H145": 4.0, "Ge11–C146": 1.96, "Ge10–H145": 1.53}}, {"state": "the saddle", "is": "a saddle", "energy_eV": 2.21, "lengths_Å": {"C146–H145": 1.44, "Ge11–C146": 2.46, "Ge10–H145": 1.81}, "angles_deg": {"Ge11–C146–H145": 154, "Ge10–H145–C146": 142}, "imaginary_wavenumber_per_cm": 1173, "stiff_vibrations_per_cm": [1310, 1346, 1375, 3060, 3244, 3257], "bonded_neighbours_Å": {"Ge10": "H145 1.81, Si22 2.42, Si26 2.42, Si9 2.47", "Ge11": "Si27 2.39, Si23 2.39, Si12 2.49, C146 2.46", "H145": "Ge10 1.81", "C146": "H148 1.08, H149 1.08, H147 1.08, Ge11 2.46"}, "loewdin_charges_e": {"Ge10": -0.03, "Ge11": 0.07, "H145": 0.1, "C146": -0.58, "mean of all atoms": 0.04}, "moments_muB": {"cell": 0.0, "Si9": -0.59, "Si12": 0.58}, "gap_eV": {"r²SCAN+rVV10": 0.57, "HSE06-D3(BJ)": 0.88}, "dipole_e_Å": -0.07}, {"state": "the path's end", "is": "a minimum", "energy_eV": 1.14, "lengths_Å": {"C146–H145": 1.09, "Ge11–C146": 4.52, "Ge10–H145": 3.71}, "bonded_neighbours_Å": {"Ge10": "Si9 2.38, Si26 2.39, Si22 2.39", "Ge11": "Si12 2.38, Si27 2.40, Si23 2.40", "H145": "C146 1.09", "C146": "H147 1.09, H149 1.09, H145 1.09, H148 1.09"}, "loewdin_charges_e": {"Ge10": -0.02, "Ge11": -0.05, "H145": 0.2, "C146": -0.64, "mean of all atoms": 0.04}, "moments_muB": {"cell": 0.0, "Si9": 0.49, "Si12": 0.48, "Ge11": -0.46, "Ge10": -0.43}, "gap_eV": {"r²SCAN+rVV10": 0.48, "HSE06-D3(BJ)": 0.8}, "dipole_e_Å": -0.21}, {"state": "the surface after the step", "is": "a minimum", "bonded_neighbours_Å": {"Ge10": "Si9 2.45, Si22 2.47, Si26 2.47", "Ge11": "Si27 2.38, Si23 2.38, Si12 2.41"}, "loewdin_charges_e": {"Ge10": -0.16, "Ge11": 0.17, "mean of all atoms": 0.04}, "gap_eV": {"r²SCAN+rVV10": 0.61, "HSE06-D3(BJ)": 0.99}, "band_edges_from_the_vacuum_eV": {"r²SCAN+rVV10": {"highest_filled": -5.33, "lowest_empty": -4.73}, "HSE06-D3(BJ)": {"highest_filled": -5.49, "lowest_empty": -4.5}}, "dipole_e_Å": -0.29}, {"state": "the leaving gas", "is": "a molecule of CH₄", "lengths_Å": {"C146–H145": 1.09}, "bonded_neighbours_Å": {"H145": "C146 1.09", "C146": "H149 1.09, H145 1.09, H148 1.09, H147 1.09"}, "loewdin_charges_e": {"H145": 0.21, "C146": -0.65, "mean of all atoms": 0.04}, "homo_lumo_gap_eV": {"r²SCAN+rVV10": 9.74, "HSE06-D3(BJ)": 10.18}}]}, "structures": {"about": "Positions in Å of the reacting groups and the atoms that hold them, with the vacuum along +z. The slab is periodic in its plane, so two bonded atoms may be printed a cell apart. The minima and saddles are r²SCAN+rVV10's.", "the path's start": "Si9 0.62 7.69 14.92; Ge10 3.05 7.69 15.03; Ge11 8.28 7.69 15.03; Si12 10.73 7.69 14.95; Si22 3.74 5.78 13.75; Si23 7.79 5.69 13.80; Si26 3.74 9.60 13.75; Si27 7.79 9.69 13.80; H145 3.63 7.69 16.45; C146 7.61 7.69 16.88; H147 7.96 8.58 17.40; H148 6.52 7.68 16.86; H149 7.96 6.80 17.40", "the saddle": "Si9 0.67 7.69 14.97; Ge10 3.14 7.69 15.15; Ge11 8.20 7.69 14.94; Si12 10.69 7.69 15.04; Si22 3.74 5.80 13.75; Si23 7.79 5.66 13.73; Si26 3.74 9.57 13.75; Si27 7.79 9.72 13.73; H145 4.61 7.69 16.19; C146 6.05 7.69 16.12; H147 6.22 8.63 16.63; H148 5.91 7.68 15.05; H149 6.22 6.75 16.64", "the path's end": "Si9 0.63 7.69 14.86; Ge10 3.01 7.69 14.96; Ge11 8.33 7.69 14.92; Si12 10.71 7.69 14.91; Si22 3.75 5.76 13.76; Si23 7.80 5.64 13.80; Si26 3.74 9.62 13.75; Si27 7.79 9.74 13.81; H145 4.22 10.04 17.57; C146 5.28 9.98 17.34; H147 5.83 10.71 17.93; H148 5.44 10.19 16.28; H149 5.65 8.98 17.57"}, "notes_on_the_results": {"doubts": ["A further relaxation, which began with an unpaired electron on each lone dangling bond, lowered the surface before the step by 0.35 eV in r²SCAN+rVV10, and the values use that form. The way to it wasn't calculated, and any other state with two such bonds may be too high by about as much.", "In at least one state a bare dimer is flat, with opposed spins, where the clean face's are buckled. ", "The products apart lie below the path's end, so the surface or the molecule has rearranged, and the desorption energy is no plain binding energy.", "The program warned of the electronic state or energy of the path's end (changed order)."]}, "run_times": ["relaxations with the learned potential PET-MAD and D3(BJ) (149 atoms): 87 s on 8 vCPUs (AMD EPYC).", "r²SCAN+rVV10 relaxation in our DFT code, with the learned potential PET-MAD choosing the steps, 8 runs (144 to 151 atoms): 64 to 492 s each on 16 vCPUs (AMD EPYC, Intel Xeon).", "r²SCAN+rVV10 single point in our DFT code, with a search for lower electronic states, 11 runs (144 to 149 atoms): 191 to 1,096 s each on 16 vCPUs (AMD EPYC, Intel Xeon, Intel Xeon Platinum 8259CL).", "search for the step's paths with the learned potential PET-MAD and D3(BJ) (149 atoms): 1,135 s on 16 vCPUs (AMD EPYC).", "r²SCAN+rVV10 search for saddles and their ends in our DFT code, with the learned potential PET-MAD choosing the steps (149 atoms): 7,215 s on 16 vCPUs (Intel Xeon).", "r²SCAN+rVV10 relaxation of a molecule in our DFT code, with the learned potential PET-MAD choosing the steps (5 atoms): 43 s on 8 vCPUs (Intel Xeon).", "r²SCAN+rVV10 single point of a molecule in our DFT code, with a search for lower electronic states (5 atoms): 25 s on 8 vCPUs (Intel Xeon).", "rev-vdW-DF2 single point of a molecule in our DFT code, with a search for lower electronic states (5 atoms): 15 s on 8 vCPUs (Intel Xeon).", "RPBE single point of a molecule in our DFT code, with a search for lower electronic states (5 atoms): 7 s on 8 vCPUs (Intel Xeon).", "HSE06-D3(BJ) single point of a molecule in our DFT code, with a search for lower electronic states (5 atoms): 15 s on 8 vCPUs (Intel Xeon).", "rev-vdW-DF2 single point in our DFT code, with a search for lower electronic states (149 atoms): 507 s on 16 vCPUs (Intel Xeon Platinum 8259CL).", "RPBE single point in our DFT code, with a search for lower electronic states (149 atoms): 213 s on 16 vCPUs (Intel Xeon).", "HSE06-D3(BJ) single point in our DFT code, with a search for lower electronic states (149 atoms): 26 s on one H100.", "rev-vdW-DF2 single points on 3 structures in our DFT code, with a search for lower electronic states (149 atoms): 1,017 s on 16 vCPUs (Intel Xeon).", "RPBE single points on 3 structures in our DFT code, with a search for lower electronic states (149 atoms): 1,032 s on 16 vCPUs (Intel Xeon).", "HSE06-D3(BJ) single points on 3 structures in our DFT code, with a search for lower electronic states (149 atoms): 87 s on one H100.", "r²SCAN+rVV10 force constants by finite differences in our DFT code, 4 runs (144 to 149 atoms): 824 to 17,664 s each on 16 vCPUs (AMD EPYC, Intel Xeon).", "r²SCAN+rVV10 force constants by finite differences in our DFT code (5 atoms): 82 s on 8 vCPUs (Intel Xeon)."]}